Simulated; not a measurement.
{"formula": "BaMnRuAs2", "space_group": "I-4m2", "property": "plasma frequency and Fermi velocity", "method": {"name": "r²SCAN", "program": "The DFT code and BoltzTraP2 26.3.1", "known_error": "In our tests on 28 metals, its plasma frequencies missed the measured ones by 13% in the median and were mostly too high, most of all in the magnets Fe and FeSn, at 1.7 and 2.6 times the measured."}, "notes": ["BoltzTraP2 interpolated the bands from 180 irreducible k-points. The sums over the Fermi surface are at 300 K, without spin–orbit coupling. The plasma frequency is Drude's, unscreened. All electrons are taken to have one mean free path λ, which isn't calculated. Correlations that make electrons heavier are left out.", "These are the figures of the magnetic order that is given, and can change much with that order.", "The remaining notes are on the crystal's structure and ground state.", "r²SCAN can give a metal moments that are too large, or that the real one lacks, and can choose the wrong order."], "caution": "The crystal's structure or ground state is in some doubt; see the notes after the results.", "values": {"plasma_frequency_eV": 3.45, "rms_fermi_velocity_1e5_m_per_s": 4.47, "resistivity_times_mean_free_path_1e-16_ohm_m2": 19.0, "lowest_plasma_frequency_eV": 2.56, "highest_plasma_frequency_eV": 3.81, "resistivity_times_mean_free_path_along_best_axis_1e-16_ohm_m2": 15.4, "resistivity_times_mean_free_path_along_worst_axis_1e-16_ohm_m2": 35.4, "spin_polarisation_of_current_percent": 9}, "structure": {"cell": {"a": 3.999, "c": 13.432}, "sites": [["Ba", "2a", 0, 0, 0], ["Mn", "2c", 0, 0.5, 0.25], ["Ru", "2d", 0, 0.5, 0.75], ["As", "4e", 0, 0, 0.3571]], "relaxed_in": "r²SCAN", "starting_structure": "a calculated one from the Open Quantum Materials Database"}, "ground_state": {"method": "r²SCAN", "program": "dft", "energy_above_hull_meV_per_atom": 119, "magnetic_order": "ferromagnetic", "kind_of_order_is_decided_in_this_method": false}, "notes_on_the_results": {"notes": ["The plasma frequency is 3.81 eV in the ab plane and 2.56 along c, with a root mean square of 3.45.", "The resistivity times λ is 15.4 × 10⁻¹⁶ Ω m² in the ab plane and 35.4 along c, with a harmonic mean of 19.0.", "The mean plasma frequency is 2.54 eV for the majority spin and 2.33 eV for the minority spin, which add in squares. In these sums the two spins have 0.26 and 0.23 states per eV and atom, with root-mean-square velocities of 4.50 and 4.43 × 10⁵ m/s. With one relaxation time, the current's spin polarisation is 9%, in favour of the majority spin.", "The remaining notes are on the crystal's structure and ground state.", "The magnetic order is undecided, since the lowest states are too close to rank with confidence."]}, "run_times": {"this_property": ["r²SCAN single point with band energies, 3 runs (5 atoms, 1,600 k-points, spin-polarised): from 24 s (bands at 180 k-points) to 31 s (bands at 320 k-points) on 16 vCPUs (AMD EPYC), summing to 81 s.", "BoltzTraP2, band interpolation and Boltzmann transport, 2 runs (5 atoms, 6 bands): 7 s (87 irreducible k-points) and 7 s (180 irreducible k-points) on 4 vCPUs (AMD EPYC).", "Together these used 23 vCPU-minutes."]}}